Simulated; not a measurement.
{"step": "H2* → 2 H*", "covered_by": "F*, 16 in the cell, or 14.9 a nm²", "face": "RuAl(100)", "about": "Part of a network of reactions for the thermal atomic layer deposition of RuAl on itself. The slab was cut from the crystal at rev-vdW-DF2's lattice (a = 2.993 Å), and is 8.8 Å thick, with its lowest 57% of atoms held and Al outermost. In rev-vdW-DF2 it had the lowest surface energy of 8 endings of 5 low-index faces that aren't polar, each in its smallest cell, at chemical potentials midway between those of the film's equilibria with its two neighbouring solids. In rev-vdW-DF2's tests of this slab with Cl, CO and an adatom, a finer k-mesh than the energies' moved an energy of adsorption by up to 0.02 eV (0.9%), a wider cell (where the site was the same) by 0.02 eV (0.9%), and more held layers by 0.02 eV (1.2%), where the percentages are of those energies' mean size.", "method": "Plane-wave PAW DFT in our DFT code. rev-vdW-DF2 made the structures and vibrations, from starts that learned potentials proposed, and r²SCAN+rVV10, optB88-vdW and RPBE are single points on those structures. optB88-vdW is close kin to rev-vdW-DF2, so their agreement shows little. RPBE has no dispersion, so it binds large fragments too weakly, to the slab and to each other. A star marks what is adsorbed. Energies are electronic, with no zero-point energy unless they say so. PET-MAD ran with D3 dispersion. The slab is Al48Ru36, with its lowest 48 atoms held, in a cell of 1.07 nm² by 25 Å, with a dipole correction. Its k-mesh is 2×2 shifted for structures and 3×3 for energies, which are extrapolated from a Gaussian smearing of 0.2 eV. Each energy had a search for lower electronic states. rev-vdW-DF2's also tested for a magnet, and the other methods have spin only where it found one. In a bond or a structure the slab's atoms are marked (s) and the layer's (l), and z is from the slab's highest atom under the layer alone. Atoms count as bonded within 1.22 times the sum of their covalent radii plus 0.1 Å, and hollows of different stacking aren't told apart. Wavenumbers are with the slab held still, so by the reduced mass the stretch of a bond to one of its atoms is too low, by up to about half where that atom is much the lighter. The layer is held still too, so the stretch of a heavy atom's bond to one of its light atoms can be several times too low. The layer's copies are spectators, and whatever the equation names is added to them. Every structure has that same count, which stay whole on the slab but are arranged anew, and its energy is taken against the layer alone, as its own search arranged it, which needn't be the lowest way. What is added can squeeze the spectators into the rest of a small cell, which can cost more than on a wide face at this coverage. Only a metal atom that is added, bare or in a complex, may bond to spectators, and not if one of its ligands is their like. Any other bond to one counts as another species, and so as another step. Whether such a layer would form, or last at a process's temperature, isn't tested here. Each reactant and product is at its lowest found, in a cell of its own with the whole layer. But H2* was sought by landing the free molecule, so a lower form may lie behind a barrier. A path may pass through such a form, and the values still count from the given one.", "the_layer_alone_in_rev-vdW-DF2": {"copies_by_their_bonds": {"F to 2 Al": 15, "F to 1 Al": 1}, "it_rebuilds_the_face": "It moves atoms of the slab by up to about 1.0 Å."}, "search": "The learned potential PET-MAD began 18 scans and 40 guesses with the bonds half made, tried tops in 112 further arrangements of the spectators, and refined the lowest. DFT tried 3 of its lowest paths, and a lower one may exist. Moves between sites, of the spectators too, are taken to be faster than the step.", "known_errors": ["Against 15 barriers of small molecules on Ru, Rh, Ir and NiAl, derived from measurements (three are those of functionals that match molecular beams, one of them RPBE), the mean absolute error was 0.41 eV (46% of the mean size) in rev-vdW-DF2, 0.50 (55%) in r²SCAN+rVV10, 0.35 (39%) in optB88-vdW and 0.16 (18%) in RPBE. On average rev-vdW-DF2 put the 7 from the gas 0.56 eV (77%) too low, the 5 splittings on the surface 0.29 eV (31%) too low and the 3 recombinations 0.28 eV (22%) too high. In rev-vdW-DF2, 29 differences between them of over 0.2 eV (0.87 on average) were 58% off, and 86% had the right sign. So rev-vdW-DF2 missed our pass mark (0.2 eV and 25%, with differences under 50% off and 85% right in sign). RPBE met it. Trends between faces are barely tested. No measured case had a halogen, a precursor or a large ligand, or was on Mo or a silicide.", "That check is of clean faces. Among spectators only two values were checked, water's binding among O on Ru and CO's barrier to burning among O on Rh (with 0.44 of a layer, against the measured 0.5), and the mean absolute error was 0.18 eV (20% of the mean size) in rev-vdW-DF2, 0.33 (37%) in r²SCAN+rVV10, 0.18 (21%) in optB88-vdW and 0.27 (30%) in RPBE. These are too few for a pass.", "A lower arrangement may exist. A fragment that is no step's reactant has seldom had such a start.", "Of 161 random states and tops on covered faces, a search twice as long from another seed found one lower by over 0.1 eV for 29 (18%), by 1.12 eV at most, and only a higher one for 25. It found one for 1 of the 2 that had none.", "In 14 random cases with no spin in the narrower cells, VASP's r²SCAN+rVV10 gave the saddles' heights over their two ends within 0.008 eV of this program's on average (1.0% of their mean size), and 0.04 eV at worst."], "outcome": "The top is a saddle that was converged on DFT's forces, with a negative curvature along its mode. DFT relaxations from its two sides gave the structures before and after it. Those could stop at 0.05 eV/Å, so either may be a shelf and no true minimum.", "top_above_the_reactants_eV": {"covered": {"rev-vdW-DF2": 1.59, "r²SCAN+rVV10": 1.55, "optB88-vdW": 1.68, "RPBE": 2.0, "range": "0.45 eV, 26% of their mean size (0.13 eV without RPBE)"}, "clean": {"rev-vdW-DF2": 0.86, "r²SCAN+rVV10": 0.84, "optB88-vdW": 0.91, "RPBE": 0.98}}, "top_above_the_free_molecule_eV": {"covered": {"rev-vdW-DF2": 1.54, "r²SCAN+rVV10": 1.49, "optB88-vdW": 1.6, "RPBE": 2.0, "range": "0.51 eV, 31% of their mean size (0.11 eV without RPBE)", "signs": "agree"}, "clean": {"rev-vdW-DF2": 0.81, "r²SCAN+rVV10": 0.8, "optB88-vdW": 0.86, "RPBE": 0.98}}, "top_above_the_products_eV": {"covered": {"rev-vdW-DF2": 2.34, "r²SCAN+rVV10": 2.49, "optB88-vdW": 2.36, "RPBE": 2.42, "range": "0.15 eV, 6% of their mean size (0.15 eV without RPBE)"}, "clean": {"rev-vdW-DF2": 1.19, "r²SCAN+rVV10": 1.0, "optB88-vdW": 1.35, "RPBE": 1.31}}, "reaction_energy_eV": {"covered": {"rev-vdW-DF2": -0.75, "r²SCAN+rVV10": -0.94, "optB88-vdW": -0.68, "RPBE": -0.42, "range": "0.52 eV, 75% of their mean size (0.26 eV without RPBE)", "signs": "agree"}, "clean": {"rev-vdW-DF2": -0.34, "r²SCAN+rVV10": -0.15, "optB88-vdW": -0.44, "RPBE": -0.33}}, "rise_of_the_top_from_the_clean_face_eV": {"rev-vdW-DF2": 0.73, "r²SCAN+rVV10": 0.69, "optB88-vdW": 0.74, "RPBE": 1.02, "range": "0.33 eV, 42% of their mean size (0.05 eV without RPBE)", "signs": "agree"}, "rates": {"about": "By transition-state theory, at kT/h over the highest in free energy of the top and the two sides, with no tunnelling, diffusion or count of equivalent paths. Where two fragments meet, a constant is per site, and is to be multiplied by both coverages. The adsorbate's atoms vibrate harmonically on a rigid slab, with imaginary modes and those under 50 cm⁻¹ raised to that, which understates the entropy of what is loosely bound. They leave out the layer's own vibrations and the entropy of its arrangements.", "°C": [200, 300, 400], "forward": {"rev-vdW-DF2_zero_point_change_to_the_top_eV": 0.0, "rev-vdW-DF2_prefactor_over_the_top_at_300_°C_per_s": "2.3e+10", "log10_rate_constant_per_s": {"rev-vdW-DF2": [-6.4, -3.7, -1.7], "r²SCAN+rVV10": [-6.0, -3.2, -1.4], "optB88-vdW": [-7.3, -4.4, -2.3], "RPBE": [-10.8, -7.2, -4.7], "range": [4.8, 4.0, 3.3], "range_without_RPBE": [1.3, 1.2, 0.9]}}, "backward": {"rev-vdW-DF2_zero_point_change_to_the_top_eV": -0.06, "rev-vdW-DF2_prefactor_over_the_top_at_300_°C_per_s": "1.2e+13", "log10_rate_constant_per_s": {"rev-vdW-DF2": [-11.3, -7.0, -3.9], "r²SCAN+rVV10": [-12.8, -8.2, -5.0], "optB88-vdW": [-11.4, -7.1, -4.0], "RPBE": [-12.1, -7.6, -4.5], "range": [1.5, 1.2, 1.1], "range_without_RPBE": [1.5, 1.2, 1.1]}}, "from_the_gas": {"about": "Of an ideal gas that is trapped at every collision, and then either leaves or takes this step, on 15 sites a nm². It assumes a free way to where the path begins, which may be a ready hole in the layer, so the real chance may be orders of magnitude lower.", "collisions_per_site_and_s_at_10_Pa": [57000.0, 52000.0, 48000.0], "log10_chance_per_collision_if_the_way_in_is_free": {"rev-vdW-DF2": [-18.4, -15.6, -13.5], "r²SCAN+rVV10": [-17.9, -15.1, -13.2], "optB88-vdW": [-19.1, -16.1, -14.0], "RPBE": [-23.4, -19.7, -17.0], "range": [5.5, 4.6, 3.8], "range_without_RPBE": [1.2, 1.0, 0.8]}}}, "in_rev-vdW-DF2": {"apart": {"H2*": "it lies clear of the slab", "H*": "H to 2 Ru"}, "along_the_path": {"before": {"eV_against_the_top_on_the_structures_mesh": -1.48, "parting_H1–H2_Å": 0.75, "bonded": "it lies clear of the slab"}, "top": {"eV_against_the_top_on_the_structures_mesh": 0.0, "parting_H1–H2_Å": 1.14, "bonded": "H to 1 Al; H to 1 Al and 1 Ru"}, "after": {"eV_against_the_top_on_the_structures_mesh": -1.81, "parting_H1–H2_Å": 1.91, "bonded": "H to 1 Al and 1 Ru; H to 2 Ru"}}, "at_the_top": {"bonds_to_the_slab_Å": {"H1–Al(s)": [1.72], "H2–Al(s)": [1.83], "H2–Ru(s)": [1.85]}, "bader_charge_e": -0.53, "bader_charges_e": {"H1": -0.39, "H2": -0.14}, "work_function_eV": {"the_layer_alone": 6.12, "with_it": 6.01}, "wavenumbers_cm-1": "1018i 565 814 912 1247 1471", "to_the_nearest_spectators_Å": ["H2–F(l) 2.31", "H2–F(l) 2.31", "H1–F(l) 2.44"], "structure_Å": "H1 0.00 0.00 0.73; H2 -0.54 -0.04 -0.27; Al(s) 1.28 0.10 -0.41; Ru(s) -1.00 -0.17 -2.05; F(l) -2.48 0.57 0.82; F(l) -1.60 -1.89 0.62; F(l) 1.91 1.52 0.58"}}, "notes_on_the_results": {"doubts": ["H2*, with the layer, moves an atom of the slab by about 0.98 Å, so it doesn't simply lie on the face as that was cut.", "H*, with the layer, moves an atom of the slab by about 0.85 Å, so it doesn't simply lie on the face as that was cut.", "The top, with the layer, moves an atom of the slab by about 0.93 Å, so it doesn't simply lie on the face as that was cut."]}, "run_times": ["a search for a fragment's layers with the learned potential PET-MAD (109 atoms): 2,915 s on 16 vCPUs (AMD EPYC).", "anneals by molecular dynamics, and relaxations with a learned potential, and not DFT (100 atoms): 97 s on one shared H100.", "relaxations with a learned potential, and not DFT (100 atoms): 1 s on one shared H100.", "rev-vdW-DF2 relaxation of a slab in our DFT code, 5 runs (100 atoms): 48 to 102 s each on 16 vCPUs (AMD EPYC).", "rev-vdW-DF2 single point on a slab in our DFT code, with a search for lower electronic states, 3 runs (100 to 102 atoms): 19 to 539 s each on 16 vCPUs (AMD EPYC, Intel Xeon).", "a search for a fragment's poses with the learned potential PET-MAD (86 atoms): 145 s on 16 vCPUs (AMD EPYC).", "a search for a step's saddles with the learned potential PET-MAD, 2 runs (86 to 102 atoms): 714 to 2,235 s each on 16 vCPUs (AMD EPYC).", "a search for a fragment's poses among spectators with the learned potential PET-MAD (102 atoms): 321 s on 16 vCPUs (Intel Xeon).", "rev-vdW-DF2 search for a saddle and its ends in our DFT code, with the learned potential PET-MAD choosing the steps (102 atoms): 961 s on 16 vCPUs (AMD EPYC).", "r²SCAN+rVV10 single point on a slab in our DFT code, with a search for lower electronic states, 2 runs (100 to 102 atoms): 194 to 888 s each on 16 vCPUs (Intel Xeon).", "optB88-vdW single point on a slab in our DFT code, with a search for lower electronic states, 2 runs (100 to 102 atoms): 127 to 140 s each on 16 vCPUs (Intel Xeon).", "RPBE single point on a slab in our DFT code, with a search for lower electronic states, 2 runs (100 to 102 atoms): 55 to 80 s each on 16 vCPUs (AMD EPYC, Intel Xeon).", "rev-vdW-DF2 force constants of an adsorbate by finite differences in our DFT code (102 atoms): 128 s on 16 vCPUs (AMD EPYC)."]}